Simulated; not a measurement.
{"formula": "TaVMn2", "space_group": "Pmma", "property": "Bader charges", "method": {"name": "r²SCAN, with Bader's analysis of the density", "program": "our DFT code", "known_error": "In our tests on over 100 crystals, our DFT code's and VASP's mean charges of an element differed by 0.01 e in the median, and by about 0.3 e at most, in perchlorates, where our DFT code's match a calculation with all the electrons."}, "notes": ["Sites are numbered by element in the order of the structure's list, and are given only where an element's atoms differ by 0.05 e or more.", "A Bader charge is not an oxidation state: in a salt it's usually smaller, and in an alloy it also counts how the atoms share the space.", "Our own script averages the atoms' charges, and gives any maximum of the density on a bond between two like atoms of a non-metal or metalloid to those atoms.", "Electrons between the atoms, as in an electride, count as an atom's unless the density has a maximum there.", "The values leave out spin–orbit coupling.", "The remaining notes are on the crystal's structure and ground state.", "r²SCAN can give a metal moments that are too large, or that the real one lacks, and can choose the wrong order."], "caution": "The crystal's structure or ground state is in some doubt; see the notes after the results.", "values": {"mean_charges_e": {"Ta": 0.63, "V": 0.72, "Mn": -0.67}, "charges_of_unlike_sites_e": {"Mn1": -0.61, "Mn2": -0.74}, "mean_basin_volumes_Å3": {"Ta": 14.8, "V": 11.0, "Mn": 14.1}}, "structure": {"cell": {"a": 4.207, "b": 3.013, "c": 8.523}, "sites": [["Ta", "2e", 0.25, 0, 0.1268], ["V", "2e", 0.25, 0, 0.6234], ["Mn", "2f", 0.25, 0.5, 0.3841], ["Mn", "2f", 0.25, 0.5, 0.8699]], "relaxed_in": "r²SCAN", "starting_structure": "a calculated one from the Alexandria database"}, "ground_state": {"method": "r²SCAN", "program": "our DFT code", "energy_above_hull_meV_per_atom": 84, "magnetic_order": "ferrimagnetic", "kind_of_order_is_decided_in_this_method": false}, "notes_on_the_results": {"notes": ["The remaining notes are on the crystal's structure and ground state.", "The magnetic order is undecided, since the lowest states are too close to rank with confidence."]}, "run_times": {"this_property": ["Our DFT code, r²SCAN single point with Bader charges (8 atoms, 800 k-points, spin-polarised): 70 s on 16 vCPUs (Intel Xeon)."]}}